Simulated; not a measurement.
{"formula": "Zr4Au2In5", "space_group": "P2/m", "property": "relaxed structure and formation energy", "method": {"name": "r²SCAN", "program": "our DFT code", "known_error": "On alloys and other crystals with few anions or none in our tests, it missed measured formation enthalpies by 0.05 eV per atom and volumes by 1.5% on average. Its competing phases and elements may have used any of our builds. Put on one zero, their energies agreed within 0.13 meV per atom in nine of ten, but about one magnetic run in fifty ended in another state."}, "notes": ["A learned potential took the relaxation's first steps, and DFT finished it. No distortion of lower symmetry was looked for, except any that an order of spins or orbitals brings, so the crystal may be unstable against one.", "The values with spin–orbit coupling rest on a further run, with no atom moved. All the others leave it out. In our tests on six compounds, our DFT code and VASP differed by 0.01 eV per atom on average in the coupling's effect on the formation energy.", "The hull is built from a list of measured and predicted phases of these elements, in the same method. Most of those were relaxed by a learned potential and then loosely by DFT, which in a few left the potential's cell as it was.", "In our tests the cohesive energies of 22 transition metals missed by 0.4 eV per atom on average, and a compound carries its elements' errors in proportion.", "The states at the Fermi level are averaged over about 0.1 eV.", "A label such as Zr1 counts that element's sites, in the structure's order.", "The formation energy is relative to ω-Zr (lower in r²SCAN than its usual form), fcc Au and tetragonal In.", "Our list of phases has no other structure of this formula, so none was compared."], "values": {"formation_energy_eV_per_atom": -0.473, "energy_above_hull_meV_per_atom": 55, "cohesive_energy_eV_per_atom": 4.25, "band_gap_eV": 0.0, "states_at_fermi_level_per_eV_per_atom": 0.5, "unenhanced_sommerfeld_coefficient_mJ_per_K2_per_mol_of_atoms": 1.18, "density_g_per_cm3": 9.42, "volume_Å3_per_atom": 21.35, "magnetic_order": "none", "formation_energy_with_spin_orbit_eV_per_atom": -0.488, "band_gap_with_spin_orbit_eV": 0.0, "states_at_fermi_level_with_spin_orbit_per_eV_per_atom": 0.5, "dimensions_of_bonding": 3, "is_polar": false, "nearest_neighbours_Å": {"Au–Au": 2.79, "Au–In": 2.84, "Zr–Au": 2.94, "In–In": 2.95}, "neighbours": {"Zr1": "4 Au (2 at 2.99 and 2 at 3.00 Å), 6 In (2 at 3.12, 2 at 3.13 and 2 at 3.23 Å) and 3 Zr (2 at 3.16 and 1 at 3.63 Å)", "Zr2": "2 Au at 2.94 Å, 8 In at 3.11 to 3.29 Å and 3 Zr (2 at 3.16 and 1 at 3.56 Å)", "Au": "3 Au (1 at 2.79 and 2 at 3.16 Å), 2 In at 2.84 and 2.88 Å and 6 Zr (2 at 2.94, 2 at 2.99 and 2 at 3.00 Å)", "In1": "6 In (2 at 2.95, 2 at 3.01 and 2 at 3.16 Å) and 4 Zr at 3.12 Å", "In2": "1 Au at 2.88 Å, 4 In (1 at 3.01, 1 at 3.07 and 2 at 3.16 Å) and 6 Zr (2 at 3.12, 2 at 3.13 and 2 at 3.29 Å)", "In3": "1 Au at 2.84 Å, 4 In (1 at 2.95, 1 at 3.07 and 2 at 3.16 Å) and 6 Zr (2 at 3.11, 2 at 3.15 and 2 at 3.23 Å)"}, "lowest_mixture_of_other_formulas": [{"formula": "ZrAuIn", "space_group": "F-43m", "share_of_atoms": 0.545, "formation_energy_eV_per_atom": -0.617, "structure_is_from": "the Materials Project"}, {"formula": "Zr2In3", "space_group": "P4/m", "share_of_atoms": 0.455, "formation_energy_eV_per_atom": -0.42, "structure_is_from": "Alexandria"}], "energy_above_that_mixture_meV_per_atom": 55}, "structure": {"cell": {"a": 7.581, "b": 3.156, "c": 9.846, "beta": 94.39}, "sites": [["Zr", "2m", 0.2339, 0, 0.5551], ["Zr", "2m", 0.3327, 0, 0.1176], ["Au", "2n", 0.438, 0.5, 0.3629], ["In", "1b", 0, 0.5, 0], ["In", "2n", 0.0594, 0.5, 0.3058], ["In", "2n", 0.3138, 0.5, 0.8396]], "relaxed_in": "r²SCAN", "before_relaxation": {"source": "a calculated one from the Alexandria database", "space_group": "P2/m", "cell": {"a": 7.644, "b": 3.159, "c": 9.912, "beta": 94.29}, "sites": [["Zr", "2m", 0.2342, 0, 0.5559], ["Zr", "2m", 0.3313, 0, 0.1173], ["Au", "2n", 0.4377, 0.5, 0.3627], ["In", "1b", 0, 0.5, 0], ["In", "2n", 0.0595, 0.5, 0.3061], ["In", "2n", 0.3149, 0.5, 0.8402]]}}, "notes_on_the_results": {"notes": ["No lower state came from starting with parallel or opposed spins."]}, "run_times": {"relaxation_and_ground_state": ["The learned potential PET-MAD, first guess at the structure, which DFT may not use (11 atoms): 10 s on 4 vCPUs (AMD EPYC).", "Our DFT code, r²SCAN single point, 3 runs (11 atoms): from 14 s (144 k-points, light settings) to 22 s (48 k-points, spin-polarised) on 4 vCPUs (AMD EPYC), summing to 52 s.", "Our DFT code, r²SCAN single point, 9 runs: from 9 s (11 atoms, 400 k-points) to 24 s (22 atoms, 72 k-points, spin-polarised, light settings) on 16 vCPUs (AMD EPYC), summing to 2.4 min.", "Our DFT code, r²SCAN relaxation (11 atoms, 168 k-points, 6 steps): 12 s on 16 vCPUs (AMD EPYC).", "Our DFT code, r²SCAN single point with band energies (11 atoms, 192 k-points, bands at 284 k-points): 18 s on 16 vCPUs (AMD EPYC).", "Our DFT code, r²SCAN single point with density of states (11 atoms, 108 k-points, 864-point k-mesh for the density of states): 11 s on 16 vCPUs (AMD EPYC).", "Our DFT code, r²SCAN+SOC single point with density of states (11 atoms, 108 k-points, 864-point k-mesh for the density of states): 61 s on 16 vCPUs (AMD EPYC).", "Together these used 69 vCPU-minutes."]}}